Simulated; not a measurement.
{"formula": "Sr2Cu3AuAs4", "space_group": "P-4m2", "property": "relaxed structure and formation energy", "method": {"name": "r²SCAN", "program": "dft", "known_error": "On compounds other than oxides and halides in our tests, it missed measured formation enthalpies by 0.06 eV per atom and volumes by 1.6% on average. Its competing phases and elements may have used any of our builds. Put on one zero, their energies agreed within 0.13 meV per atom in nine of ten, but about one magnetic run in fifty ended in another state."}, "notes": ["A learned potential took the relaxation's first steps, and DFT finished it. No distortion of lower symmetry was looked for, except any that an order of spins or orbitals brings, so the crystal may be unstable against one.", "The values with spin–orbit coupling rest on a further run, with no atom moved. All the others leave it out.", "The hull is built from a list of measured and predicted phases of these elements, in the same method. Most of those were relaxed by a learned potential and then loosely by DFT, which in a few left the potential's cell as it was.", "In our tests the cohesive energies of 22 transition metals missed by 0.4 eV per atom on average, and a compound carries its elements' errors in proportion.", "The states at the Fermi level are averaged over about 0.1 eV.", "A label such as Cu1 counts that element's sites, in the structure's order.", "The formation energy is relative to fcc Sr (ferromagnetic in r²SCAN, unlike the real metal; the moments lower that metal by about 8 meV per Sr atom), fcc Cu, fcc Au and black As (not its usual form).", "Our list of phases has no other structure of this formula, so none was compared."], "structure": {"cell": {"a": 4.377, "c": 10.149}, "sites": [["Sr", "2g", 0, 0.5, 0.2514], ["Cu", "1a", 0, 0, 0], ["Cu", "2g", 0, 0.5, 0.6184], ["Au", "1b", 0.5, 0.5, 0], ["As", "1c", 0.5, 0.5, 0.5], ["As", "1d", 0, 0, 0.5], ["As", "2g", 0, 0.5, 0.858]], "relaxed_in": "r²SCAN", "before_relaxation": {"source": "a calculated one from the Alexandria database", "space_group": "P-4m2", "cell": {"a": 4.431, "c": 10.195}, "sites": [["Sr", "2g", 0, 0.5, 0.2527], ["Cu", "1a", 0, 0, 0], ["Cu", "2g", 0, 0.5, 0.6189], ["Au", "1b", 0.5, 0.5, 0], ["As", "1c", 0.5, 0.5, 0.5], ["As", "1d", 0, 0, 0.5], ["As", "2g", 0, 0.5, 0.859]]}}, "values": {"formation_energy_eV_per_atom": -0.59, "energy_above_hull_meV_per_atom": 36, "cohesive_energy_eV_per_atom": 3.61, "band_gap_eV": 0.0, "states_at_fermi_level_per_eV_per_atom": 0.37, "unenhanced_sommerfeld_coefficient_mJ_per_K2_per_mol_of_atoms": 0.88, "density_g_per_cm3": 7.37, "volume_Å3_per_atom": 19.44, "magnetic_order": "none", "formation_energy_with_spin_orbit_eV_per_atom": -0.592, "band_gap_with_spin_orbit_eV": 0.0, "states_at_fermi_level_with_spin_orbit_per_eV_per_atom": 0.37, "dimensions_of_bonding": 3, "is_polar": false, "nearest_neighbours_Å": {"Cu–As": 2.43, "Au–As": 2.62, "Sr–As": 3.29}, "neighbours": {"Sr": "8 As (4 at 3.29 and 4 at 3.34 Å), 6 Cu (2 at 3.36 and 4 at 3.37 Å) and 2 Au at 3.36 Å [1 more As at 3.99 Å]", "Cu1": "4 As at 2.62 Å, 4 Au at 3.09 Å and 4 Sr at 3.36 Å [CuAs₄ tetrahedron]", "Cu2": "5 As (1 at 2.43 and 4 at 2.50 Å) [distorted CuAs₅ square pyramid]", "Au": "4 As at 2.62 Å, 4 Cu at 3.09 Å and 4 Sr at 3.36 Å [AuAs₄ tetrahedron]", "As1 and As2": "4 Cu at 2.50 Å and 4 Sr at 3.34 Å", "As3": "3 Cu (1 at 2.43 and 2 at 2.62 Å), 2 Au at 2.62 Å and 4 Sr at 3.29 Å"}, "shortest_distances_of_other_pairs_Å": {"Cu–Cu": 3.92}, "lowest_mixture_of_other_formulas": [{"formula": "SrCu2As2", "space_group": "P4/nmm", "share_of_atoms": 0.422, "formation_energy_eV_per_atom": -0.609, "structure_is_by_analogy": true}, {"formula": "SrAuAs", "space_group": "P6_3/mmc", "share_of_atoms": 0.3, "formation_energy_eV_per_atom": -1.062, "structure_is_from": "the Materials Project"}, {"formula": "SrCu8As4", "space_group": "I4/m", "share_of_atoms": 0.202, "formation_energy_eV_per_atom": -0.242, "structure_is_by_analogy": true}, {"formula": "CuAs10", "space_group": "P-1", "share_of_atoms": 0.076, "formation_energy_eV_per_atom": -0.011, "structure_is_by_analogy": true}], "energy_above_that_mixture_meV_per_atom": 36}, "notes_on_the_results": {"notes": ["Through its 8 As, Sr shares faces with 4 Sr and 5 Cu, edges with 4 Sr, 2 Cu and 2 Au, and corners with 4 Sr, 8 Cu and 4 Au. Through its 4 As, Cu1 shares edges with 4 Sr and 4 Au, and corners with 8 Sr and 8 Cu (Cu–As–Cu 113 to 123°). Through its 5 As, Cu2 shares faces with 5 Sr, edges with 4 Cu, and corners with 4 Sr, 6 Cu (Cu–As–Cu 122 to 123°) and 2 Au. Through its 4 As, Au shares edges with 4 Sr and 4 Cu, and corners with 8 Sr, 4 Cu and 4 Au (Au–As–Au 113°).", "No lower state came from starting with parallel spins."]}, "run_times": {"relaxation_and_ground_state": ["The learned potential PET-MAD, first guess at the structure, which DFT may not use (10 atoms): 14 s on 4 vCPUs (AMD EPYC).", "r²SCAN single point, 5 runs (10 atoms): from 14 s (192 k-points, light settings) to 25 s (192 k-points, spin-polarised, light settings) on 4 vCPUs (AMD EPYC), summing to 98 s.", "r²SCAN relaxation (10 atoms, 196 k-points, 5 steps): 28 s on 4 vCPUs (AMD EPYC).", "r²SCAN single point with band energies (10 atoms, 256 k-points, bands at 115 k-points): 14 s on 16 vCPUs (AMD EPYC).", "r²SCAN single point with density of states (10 atoms, 147 k-points, 1,176-point k-mesh for the density of states): 15 s on 16 vCPUs (AMD EPYC).", "r²SCAN+SOC single point with density of states (10 atoms, 147 k-points, 1,176-point k-mesh for the density of states): 43 s on 16 vCPUs (AMD EPYC).", "Together these used 29 vCPU-minutes."]}}